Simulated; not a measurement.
{"formula": "KLi6BiO6", "space_group": "R-3m", "property": "infrared spectrum", "method": {"name": "r²SCAN, from the harmonic vibrations at Γ and the Born charges", "program": "dft", "known_error": "In our tests of r²SCAN on 200 measured infrared and Raman lines of 41 crystals, half of the frequencies were within 1.6% and nine in ten within 7%, soft ones worst, but no intensity was compared with a measurement."}, "notes": ["By symmetry, the optical modes are 3A1g + 6Eg, seen in Raman spectra alone; 5A2u + 7Eu, seen in infrared spectra alone; and 2A1u + 3A2g, seen in neither.", "Only a few kinds of bond are examined in naming a mode's motion, so it may also stretch others.", "The lines are at their harmonic, transverse frequencies. Stability away from Γ wasn't calculated. Intensities are areas, averaged over directions and for a mole of the formula as it's written. A relative one has the largest as 100, and is null where symmetry forbids the line. Brackets give the direction of the field that is absorbed. Only the main shares of the kinetic energy are given.", "The values leave out spin–orbit coupling.", "The remaining notes are on the crystal's structure and ground state.", "The gap in r²SCAN is typically 20 to 30% too narrow, by our tests."], "structure": {"cell": {"a": 8.399, "c": 7.287}, "sites": [["K", "3a", 0, 0, 0], ["Li", "18g", 0.3448, 0, 0.5], ["Bi", "3b", 0, 0, 0.5], ["O", "18h", 0.1237, 0.8763, 0.6557]], "relaxed_in": "r²SCAN", "starting_structure": "a measured one from the Crystallography Open Database"}, "values": {"infrared_active_lines": 12, "strongest_line_cm-1": 500, "its_intensity_km_per_mol": 3706, "total_intensity_km_per_mol": 6936, "highest_polar_longitudinal_frequency_cm-1": 679, "lines": [{"frequency_cm-1": 91, "symmetry": "A2u (∥ c)", "relative_intensity": 2, "raman_active": false, "kinetic_energy": "K 87%"}, {"frequency_cm-1": 105, "symmetry": "Eu (⊥ c)", "relative_intensity": 3, "raman_active": false, "kinetic_energy": "K 84%"}, {"frequency_cm-1": 155, "symmetry": "A2g", "relative_intensity": null, "raman_active": false, "kinetic_energy": "O 55%, Li 45%"}, {"frequency_cm-1": 216, "symmetry": "A2u (∥ c)", "relative_intensity": 2, "raman_active": false, "kinetic_energy": "O 41%, Bi 35%, Li 23%"}, {"frequency_cm-1": 244, "symmetry": "Eg", "relative_intensity": null, "raman_active": true, "kinetic_energy": "O 96%"}, {"frequency_cm-1": 287, "symmetry": "Eu (⊥ c)", "relative_intensity": 18, "raman_active": false, "kinetic_energy": "O 50%, Bi 31%, Li 17%"}, {"frequency_cm-1": 319, "symmetry": "A1g", "relative_intensity": null, "raman_active": true, "kinetic_energy": "O 96%"}, {"frequency_cm-1": 324, "symmetry": "Eu (⊥ c)", "relative_intensity": 1, "raman_active": false, "kinetic_energy": "O 91%"}, {"frequency_cm-1": 367, "symmetry": "A2g", "relative_intensity": null, "raman_active": false, "kinetic_energy": "Li 85%", "motion": "stretches Li–O"}, {"frequency_cm-1": 371, "symmetry": "Eg", "relative_intensity": null, "raman_active": true, "kinetic_energy": "Li 53%, O 47%"}, {"frequency_cm-1": 373, "symmetry": "A2u (∥ c)", "relative_intensity": 3, "raman_active": false, "kinetic_energy": "O 51%, Li 44%"}, {"frequency_cm-1": 377, "symmetry": "Eu (⊥ c)", "relative_intensity": 2, "raman_active": false, "kinetic_energy": "Li 76%, O 23%"}, {"frequency_cm-1": 396, "symmetry": "A2g", "relative_intensity": null, "raman_active": false, "kinetic_energy": "Li 70%, O 30%", "motion": "stretches Li–O"}, {"frequency_cm-1": 409, "symmetry": "A1u", "relative_intensity": null, "raman_active": false, "kinetic_energy": "O 56%, Li 44%", "motion": "stretches Li–O"}, {"frequency_cm-1": 446, "symmetry": "Eg", "relative_intensity": null, "raman_active": true, "kinetic_energy": "Li 52%, O 48%"}, {"frequency_cm-1": 466, "symmetry": "A1u", "relative_intensity": null, "raman_active": false, "kinetic_energy": "Li 56%, O 44%", "motion": "stretches Li–O"}, {"frequency_cm-1": 468, "symmetry": "A2u (∥ c)", "relative_intensity": 14, "raman_active": false, "kinetic_energy": "Li 60%, O 39%"}, {"frequency_cm-1": 498, "symmetry": "A2u (∥ c)", "relative_intensity": 41, "raman_active": false, "kinetic_energy": "Li 57%, O 39%", "motion": "stretches Li–O"}, {"frequency_cm-1": 500, "symmetry": "Eu (⊥ c)", "relative_intensity": 100, "raman_active": false, "kinetic_energy": "Li 58%, O 42%", "motion": "stretches Li–O"}, {"frequency_cm-1": 502, "symmetry": "Eg", "relative_intensity": null, "raman_active": true, "kinetic_energy": "O 58%, Li 42%", "motion": "stretches Li–O"}, {"frequency_cm-1": 529, "symmetry": "Eu (⊥ c)", "relative_intensity": 0, "raman_active": false, "kinetic_energy": "O 60%, Li 36%", "motion": "stretches Li–O"}, {"frequency_cm-1": 537, "symmetry": "A1g", "relative_intensity": null, "raman_active": true, "kinetic_energy": "Li 89%", "motion": "stretches Li–O"}, {"frequency_cm-1": 541, "symmetry": "Eg", "relative_intensity": null, "raman_active": true, "kinetic_energy": "Li 93%", "motion": "stretches Li–O"}, {"frequency_cm-1": 572, "symmetry": "Eu (⊥ c)", "relative_intensity": 0, "raman_active": false, "kinetic_energy": "Li 94%", "motion": "stretches Li–O"}, {"frequency_cm-1": 583, "symmetry": "Eg", "relative_intensity": null, "raman_active": true, "kinetic_energy": "Li 56%, O 44%", "motion": "stretches Li–O"}, {"frequency_cm-1": 595, "symmetry": "A1g", "relative_intensity": null, "raman_active": true, "kinetic_energy": "O 93%"}]}, "ground_state": {"method": "r²SCAN", "program": "dft", "energy_above_hull_meV_per_atom": 0, "magnetic_order": "none"}, "notes_on_the_results": {"notes": ["The Born charges, as means over directions and each element's atoms, are 1.27 for K, 0.98 for Li, 4.07 for Bi and −1.87 for O. A line's dipole needn't follow from the mean Born charges, since their principal values run from 0.66 to 1.16 for Li and from −2.47 to −1.48 for O."]}, "run_times": {"this_property": ["r²SCAN DFPT Γ-point phonons, permittivity and Born charges with their ground state (14 atoms, 100 k-points, further k-points of its own for the field's response): 21 s on 16 vCPUs (AMD EPYC)."]}}